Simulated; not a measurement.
{"formula": "SrY2Si3O10", "space_group": "P-1", "property": "point defect", "of": {"defect": "Y vacancy", "site": ["Y", "2i", 0.3609, 0.7458, 0.9927]}, "method": {"name": "r²SCAN supercell at one k-point, searched from several starting structures in PBEsol, corrected for its size, and set against HSE06's band edges", "program": "VASP 6.6.1, with our DFT code for the band edges and the permittivity, and pydefect 0.10.1 for the correction"}, "notes": ["Only the nearest neighbours are listed, so longer bonds may be left out.", "The remaining notes are on the crystal's structure and ground state.", "The gap in r²SCAN is typically 20 to 30% too narrow, by our tests."], "caution": "Some of these results are doubtful; see the notes after them.", "values": {"stable_charges": null, "transition_levels": null, "formation_energy_with_fermi_level_at_valence_band_top_eV": null, "formation_energy_with_fermi_level_in_mid_gap_eV": null}, "structure": {"cell": {"a": 6.763, "b": 6.901, "c": 9.281, "alpha": 72.31, "beta": 86.39, "gamma": 88.05}, "sites": [["Sr", "2i", 0.0977, 0.4057, 0.3179], ["Y", "2i", 0.3406, 0.237, 0.6903], ["Y", "2i", 0.3609, 0.7458, 0.9927], ["Si", "2i", 0.1651, 0.8583, 0.3319], ["Si", "2i", 0.1726, 0.2272, 0.0412], ["Si", "2i", 0.3791, 0.755, 0.6273], ["O", "2i", 0.0303, 0.2781, 0.618], ["O", "2i", 0.0329, 0.7088, 0.0371], ["O", "2i", 0.1153, 0.0855, 0.2195], ["O", "2i", 0.2397, 0.8859, 0.4883], ["O", "2i", 0.2698, 0.5445, 0.7169], ["O", "2i", 0.3184, 0.3994, 0.0656], ["O", "2i", 0.3226, 0.1029, 0.9546], ["O", "2i", 0.3308, 0.7427, 0.2506], ["O", "2i", 0.3862, 0.8945, 0.7404], ["O", "2i", 0.4116, 0.2929, 0.4482]], "relaxed_in": "r²SCAN", "starting_structure": "a measured one from the Crystallography Open Database"}, "ground_state": {"method": "r²SCAN", "program": "our DFT code", "energy_above_hull_meV_per_atom": 0, "magnetic_order": "none"}, "notes_on_the_results": {"notes": ["Charges from +3 to −3 were calculated, in a supercell of 64 atoms whose images lie 9.5 Å apart. There, at one mean-value k-point, away from Γ, VASP relaxed 60 defect structures with PBEsol, and then, with r²SCAN, the best at each charge that the defect held. A relaxation stops, often at its first step in the second functional, once it is predicted to gain under 4 meV more in the first or 8 meV in the second, and that gain is counted. One that runs out of steps may have up to 50 meV left. The size correction (after Kumagai and Oba) uses a static permittivity of 8.7 to 11.2 by axis. Of two sites it is on the one that is lowest at a charge of −3, by 0.59 eV in PBEsol. Its other charges were started only there, and on another site its levels may differ.", "The band edges are HSE06's, by our DFT code, 6.8 eV apart. Aligned by the mean electrostatic potential, HSE06's valence-band top lies 0.81 eV below r²SCAN's, and its conduction-band bottom 0.26 eV above r²SCAN's, whose gap is 5.74 eV with the supercell's settings. Unless it is said below, a deep level stays put while those edges move, so its depth changes by that edge's shift.", "The defect's levels aren't settled, since at a charge of +1 the whole cell rearranged. Started from the same rearrangement, the perfect supercell gains nothing that matters in PBEsol, so the rearrangement is the defect's own, and reaches too far for this cell.", "The study goes on without counting those runs of the defect, so none of the numbers below is settled. As the Fermi level rises through the gap, the defect's charge goes from +3 to 0, then −1, then −2, then −3. (+3/0) isn't settled: at a charge of +2, its electron might trap itself in so polar a crystal, and no distortion that would trap it was calculated. The charge of 0 may not be stable at all, since the state at a charge of +1 may lie lower. (0/−1) lies 0.95 eV above the valence-band top and 5.86 eV below the conduction-band bottom. (−1/−2) isn't settled: it comes out 1.21 eV above the valence-band top and 5.61 eV below the conduction-band bottom, but would move towards the trapped hole's level by as much as that one is too deep. The crossing (−1/−3) doesn't depend on that, and lies 1.93 eV above the valence-band top. (−2/−3) lies 2.64 eV above the valence-band top and 4.17 eV below the conduction-band bottom: its hole traps itself on a single O (one with 1 Si and 1 Y neighbours). That comes from the closed shell's own orbital, counted from the band edge, which avoids the self-interaction that spreads such a carrier. This level moves with that edge, so HSE06's shift is no part of its depth.", "At a charge of −3, its 7 nearest O (at first 2.24 to 2.55 Å away) move by 0.2 to 0.6 Å outwards. At a charge of −1, one O atom nearby moves 1.1 Å, and then has 1 O at 1.51 Å and 1 Si at 1.72 Å, while one other O atom moves 0.7 Å towards the site. At a charge of 0, with one unpaired electron and 70% of the atoms' spin on one O, one O atom nearby moves 1.6 Å, and then has 1 O at 1.35 Å. At a charge of +3, one O atom nearby moves 2.7 Å, into the empty site, and then has 2 O at 1.42 to 1.46 Å. At a charge of −2 the defect has the trapped hole. 80% of its orbital is on one O. The O's bond to Si, of 1.59 Å, lengthens by 0.08 Å, and its bond to Y, of 2.14 Å, lengthens by 0.24 Å.", "Formation energy, not settled: 1.63 eV with the Fermi level in mid-gap (7.05 eV at the valence-band top and −8.59 eV at the conduction-band bottom), under the conditions of growth that favour the defect most, with a chemical potential, counted from the element at 0 K, of −8.61 eV for Y, in equilibrium with O₂ gas at 1000 K and 1 bar, solid SrSiO₃ from the Materials Project and solid SiO₂ from the Materials Project. Under the conditions that favour it least, it costs 5.61 eV more. Where the energy is below zero, the defect would form until it had moved the Fermi level.", "At a charge of −2 the defect can capture an electron from the conduction-band bottom, which frees 4.17 eV. Its luminescence isn't settled, since its levels aren't, so these numbers are only for information. The atoms then move, by 3.0 amu^½ Å in mass-weighted distance, and give 1.44 eV to phonons, so the emission peaks at 2.74 eV. Of that relaxation, 0.45 eV is the correction for the cell's size, mostly for the ions' polarisation beyond it. The motion and its forces are only those within the cell. By the forces that set off that motion, the phonons' mean energy is 72 meV, and so the Huang–Rhys factor is 20. That makes the band 0.76 eV wide at half its height in the cold, and 0.81 eV at 300 K. The two states' parabolas cross 1.3 eV up, which is the classical barrier to capture without light. Any error in HSE06's gap passes into these energies.", "At a charge of +3, +1 and −1 at least one starting structure didn't settle, or rearranged the whole cell, and is left out. At a charge of −1 or above, the vacancy's holes can bond the anions around it in many ways. So further starting structures brought those anions together, or moved one towards the empty site. The most promising new structures, if any, were also relaxed in r²SCAN, and count where it finds them clearly lower. A still lower one isn't ruled out.", "These further numbers aren't settled. A state at a charge of +2 isn't counted, since this method can't put a further, loosely held hole on the same footing as the trapped first one. A state at a charge of +1 isn't counted, since the whole cell rearranged. If they are counted, then by r²SCAN's own states, at +3, +2, +1, 0, −1, −2 and −3, without the trapped one, (+3/+2) lies 0.98 eV inside the valence band, (+2/+1) lies 0.86 eV inside the valence band and (+1/−1) lies 1.40 eV above the valence-band top. A carrier in a wide orbital is counted from its band edge there, and moves with it from r²SCAN to HSE06. The energy of so spread a hole depends on the cell. At its one k-point, the perfect crystal's highest filled level lies 0.02 eV below the valence-band top."], "on_the_method": {"known_error": "This sort of defect wasn't checked systematically, but donors' levels deeper than 0.1 eV were 0.4 eV from measured ones on average, and anion vacancies' 0.6 eV; formation energies were 0.5 eV off for Schottky and Frenkel pairs, nearly all in halides, and a like calculation of neutral oxygen vacancies was 0.8 eV off."}}, "run_times": {"this_property": ["Our DFT code, r²SCAN single point (32 atoms, 24 k-points): 6 s on 16 vCPUs (AMD EPYC).", "Our DFT code, HSE06 single point with band energies (32 atoms, 18 k-points, bands at 1 k-point): 2.8 min on 16 vCPUs (AMD EPYC).", "Our DFT code, r²SCAN single point with band energies (32 atoms, 54 k-points, bands at 4 k-points): 13 s on 16 vCPUs (Intel Xeon).", "Our DFT code, r²SCAN DFPT Γ-point phonons, permittivity and Born charges with their ground state (32 atoms, 24 k-points, further k-points of its own for the field's response): 86 s on 16 vCPUs (AMD EPYC).", "pydefect, finite-size charge corrections, 75 runs: 2 to 4 s each on 4 vCPUs, summing to 2.9 min.", "Its runs, timed or not, include those on the perfect crystal, and any on an element, but not those behind its hull of competing phases."]}}